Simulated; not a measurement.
{"formula": "MnAs2Se4", "space_group": "C2/m", "property": "band gap", "method": {"name": "HSE06, without phonons or spin–orbit coupling", "program": "dft", "known_error": "In our tests on eight chalcogenides of divalent manganese, HSE06 missed the measured gap by 0.3 eV on average, and was about 1 eV too narrow in the one oxide."}, "notes": ["Whether the gap is direct is judged in the zone of the magnetic cell, which is twice as large as the crystal's primitive cell and folds its bands.", "The remaining notes are on the crystal's structure and ground state.", "A non-collinear magnetic order, of which none was calculated, may be lower.", "r²SCAN+rVV10 can choose the wrong magnetic order, or give one to a crystal that really has none."], "structure": {"cell": {"a": 13.154, "b": 3.76, "c": 14.923, "beta": 115.92}, "sites": [["Mn", "2a", 0, 0, 0], ["Mn", "2d", 0, 0.5, 0.5], ["As", "4i", 0.1418, 0, 0.3822], ["As", "4i", 0.2386, 0, 0.8751], ["Se", "4i", 0.1598, 0, 0.5516], ["Se", "4i", 0.1706, 0, 0.1799], ["Se", "4i", 0.3831, 0, 0.0449], ["Se", "4i", 0.497, 0, 0.3188]], "relaxed_in": "r²SCAN+rVV10", "starting_structure": "a guess, made by putting other elements into another crystal's structure, and relaxing or resizing it with learned potentials"}, "values": {"band_gap_eV": 1.21, "gap_type": "indirect", "least_direct_gap_eV": 1.37}, "ground_state": {"method": "r²SCAN+rVV10", "program": "dft", "energy_above_hull_meV_per_atom": 19, "band_gap_eV": 0.69, "magnetic_order": "antiferromagnetic"}, "run_times": {"this_property": ["HSE06 single point with band energies (28 atoms, 18 k-points, bands at 9 k-points, spin-polarised): 2.0 min on 32 vCPUs (Intel Xeon)."]}}